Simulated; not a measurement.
{"material": "amorphous Al₆₀Hf₂₆Sr₁₄ oxide", "family": "amorphous high-κ oxides", "design": {"base": "Al", "second": "Hf", "second_percent": 26, "third": "Sr", "third_percent": 14, "fourth": null, "fourth_percent": 0, "nitrogen": 0}, "nominal_atomic_percent": {"Al": 23.44, "Hf": 10.16, "O": 60.94, "Sr": 5.47}, "method": "One cell of this glass, which learned potentials quenched from the melt and DFT then relaxed. One cell's values scatter about the glass's. Springs kept the hot anions from pairing. So fast a quench leaves more disorder than a real glass has, and the composition may really crystallise or unmix. VASP then calculated the cells in r²SCAN+rVV10 at one k-point, without spin. A cell counts as relaxed if no force is over 0.15 eV/Å. A learned potential proposes how the ions follow a strain or a field, and directions in which it slides are pinned. That can leave one cell's modulus a fifth too high. The moduli are Voigt's averages, an upper bound. Neighbours are counted within 1.32 times the cation's usual distance to its three nearest anions, and their means are over the cations. The mean bond length averages each kind of bond's median. The formation energy is from the elements' crystals and molecules, whose runs had their own cutoff and k-meshes, with no correction. The electrons' responses are plain r²SCAN's. The spectrum is of independent electrons on a finer mesh, with the empty bands raised by HSE06's shift. Tauc's line is fitted where α is 30,000 to 200,000 per cm, and no gap is given where it ends well below the cells' lowest transitions. The index is at 633 nm, from ε∞ in a finite field, with that spectrum's dispersion.", "check_against_measurements": {"summary": "Against measurements on dense films and bulk glasses of oxides and oxynitrides, this method's mean error, and its root-mean-square error in a change, were: density 1% low and 5% (45 cases); Young's modulus 18% low and 21% (29 cases); index 1% high and 3% (34 cases); dielectric constant κ 3% low and 37% (76 cases); Tauc gap 13% low and 23% (31 cases, and 1 with no value). Over amorphous materials of all sorts, they were 1% high and 2% for 50 bond lengths, and 1% high and 13% for 53 coordination numbers. No formation energy or thermal conductivity was compared.", "properties": {"density": {"bar": "met", "least_change_taken_as_resolved": "12%"}, "Young's modulus": {"bar": "missed, with an error in a change of 21% (23% among films), against a bar of 11% and 64% for predicting no change", "least_change_taken_as_resolved": "26%"}, "refractive index": {"bar": "missed, with an error in a change of 4.1% among films, against a bar of 3.5% and 19% for predicting no change", "least_change_taken_as_resolved": "7%"}, "dielectric constant κ": {"bar": "missed, with an error in a change of 37% (45% among films), against a bar of 15% and 90% for predicting no change", "least_change_taken_as_resolved": "57%"}, "Tauc gap": {"bar": "missed, with an error in a change of 23%, against a bar of 9% and 39% for predicting no change", "least_change_taken_as_resolved": "26%"}, "mean bond length": {"bar": "missed, with an error in a change of 2.7% among films, against a bar of 2% and 22% for predicting no change", "least_change_taken_as_resolved": "4%"}, "mean coordination number": {"bar": "missed, with an error in a change of 13% (15% among films), against a bar of 10% and 69% for predicting no change", "least_change_taken_as_resolved": "17%"}}}, "atoms_in_the_cell": {"Al": 24, "Hf": 10, "O": 61, "Sr": 5}, "density_g_per_cm3": 5.052, "youngs_modulus_gpa": 130.63, "mean_coordination": 5.154, "mean_bond_length_angstrom": 2.042, "formation_energy_ev_per_atom": -3.368, "static_dielectric_constant": 10.526, "refractive_index": 1.776, "tauc_gap_ev": 5.867, "bulk_modulus_gpa": 101.951, "shear_modulus_gpa": 50.772, "electronic_dielectric_constant": 3.091, "hse06_gap_between_levels_at_gamma_ev": 5.001, "failures": [], "structure_from_the_learned_potential": {"cubic_cell_side_angstrom": 10.842, "positions_angstrom": {"Al": [[5.905, 6.855, 1.615], [8.326, 7.59, 3.594], [6.95, 1.049, 6.034], [3.774, 4.769, 3.66], [1.564, 8.119, 9.52], [0.208, 1.019, 0.696], [5.623, 3.014, 9.507], [7.961, 1.05, 1.145], [10.171, 6.475, 10.218], [4.267, 8.974, 8.679], [8.371, 6.327, 7.732], [3.487, 7.125, 0.245], [6.651, 0.015, 9.051], [2.816, 2.944, 8.329], [4.767, 1.205, 1.669], [8.045, 3.429, 7.562], [3.171, 0.798, 10.467], [0.374, 1.484, 5.441], [10.094, 3.888, 1.471], [10.372, 7.239, 5.921], [1.292, 3.126, 2.958], [1.281, 9.686, 4.729], [0.146, 2.227, 8.604], [1.165, 5.406, 7.747]], "Hf": [[3.747, 1.559, 4.996], [8.358, 9.003, 0.69], [8.954, 10.447, 3.587], [3.117, 7.227, 5.879], [6.957, 3.872, 2.113], [9.484, 4.492, 4.911], [6.84, 5.696, 10.064], [2.876, 9.586, 1.649], [2.309, 10.832, 7.61], [3.885, 4.298, 0.699]], "O": [[3.763, 2.232, 0.604], [6.864, 2.683, 6.543], [2.129, 1.598, 9.227], [5.922, 3.843, 0.184], [9.438, 2.871, 8.282], [9.668, 0.395, 1.655], [3.504, 10.448, 9.188], [10.404, 5.428, 0.737], [2.529, 5.702, 0.59], [0.733, 6.575, 9.081], [10.759, 4.294, 3.167], [1.945, 9.055, 3.28], [7.862, 10.802, 10.43], [7.433, 10.331, 2.105], [5.932, 9.285, 8.861], [0.532, 2.611, 1.421], [6.689, 6.622, 8.185], [7.922, 0.849, 4.576], [6.39, 1.831, 1.825], [1.233, 3.728, 8.257], [1.652, 2.16, 4.364], [10.014, 2.719, 5.392], [4.38, 10.625, 0.718], [9.339, 8.439, 2.401], [4.338, 3.495, 4.734], [6.695, 7.381, 3.075], [3.338, 7.7, 9.417], [3.969, 0.598, 3.121], [5.639, 1.349, 9.387], [9.152, 7.757, 7.086], [2.796, 6.125, 4.176], [8.057, 8.988, 4.655], [1.794, 0.216, 0.765], [5.36, 0.442, 5.497], [10.513, 1.134, 9.918], [2.777, 3.892, 2.487], [7.874, 4.262, 3.8], [7.499, 0.077, 7.457], [2.78, 5.804, 7.151], [1.122, 9.424, 8.467], [0.51, 1.062, 7.189], [1.897, 8.257, 0.476], [0.051, 5.622, 6.399], [8.276, 4.969, 6.603], [2.36, 10.791, 5.54], [5.064, 5.034, 2.406], [4.995, 6.146, 0.059], [0.976, 8.196, 5.62], [9.848, 8.238, 10.393], [8.827, 5.813, 9.346], [5.01, 7.049, 5.632], [6.819, 4.042, 8.735], [3.575, 8.988, 7.039], [8.612, 2.904, 1.263], [10.726, 10.764, 4.615], [7.447, 5.556, 1.202], [3.299, 1.954, 6.966], [4.045, 3.803, 9.215], [4.301, 7.979, 1.664], [6.95, 7.747, 0.296], [9.561, 6.639, 4.429]], "Sr": [[6.615, 8.595, 6.671], [9.695, 10.163, 8.438], [5.489, 4.806, 6.596], [5.68, 9.567, 3.631], [0.928, 6.674, 2.49]]}}, "structure_relaxed_by_dft": {"cubic_cell_side_angstrom": 10.813, "positions_angstrom": {"Al": [[5.894, 6.815, 1.608], [8.316, 7.563, 3.583], [6.926, 1.054, 6.009], [3.762, 4.75, 3.642], [1.56, 8.102, 9.493], [0.209, 1.01, 0.692], [5.597, 3.007, 9.485], [7.938, 1.067, 1.155], [10.14, 6.47, 10.19], [4.264, 8.93, 8.663], [8.348, 6.316, 7.712], [3.469, 7.11, 0.252], [6.62, 0.03, 9.033], [2.81, 2.937, 8.301], [4.759, 1.189, 1.681], [8.009, 3.417, 7.534], [3.185, 0.789, 10.439], [0.364, 1.48, 5.428], [10.064, 3.883, 1.467], [10.363, 7.226, 5.909], [1.292, 3.112, 2.949], [1.292, 9.668, 4.714], [0.133, 2.219, 8.576], [1.182, 5.395, 7.729]], "Hf": [[3.741, 1.543, 4.979], [8.317, 8.994, 0.688], [8.92, 10.421, 3.576], [3.098, 7.229, 5.846], [6.924, 3.867, 2.128], [9.479, 4.496, 4.9], [6.811, 5.678, 10.03], [2.885, 9.576, 1.653], [2.312, 10.797, 7.6], [3.86, 4.283, 0.681]], "O": [[3.756, 2.215, 0.616], [6.821, 2.688, 6.51], [2.145, 1.583, 9.195], [5.906, 3.829, 0.186], [9.389, 2.852, 8.274], [9.64, 0.391, 1.653], [3.476, 10.379, 9.192], [10.368, 5.429, 0.741], [2.506, 5.692, 0.603], [0.731, 6.557, 9.052], [10.74, 4.287, 3.159], [1.996, 9.004, 3.299], [7.828, 10.796, 10.407], [7.395, 10.308, 2.109], [5.924, 9.263, 8.847], [0.528, 2.602, 1.417], [6.662, 6.61, 8.146], [7.926, 0.872, 4.578], [6.369, 1.836, 1.842], [1.222, 3.714, 8.238], [1.649, 2.153, 4.36], [9.988, 2.721, 5.394], [4.394, 10.589, 0.717], [9.313, 8.431, 2.391], [4.343, 3.477, 4.705], [6.691, 7.324, 3.068], [3.327, 7.66, 9.388], [3.929, 0.554, 3.107], [5.572, 1.341, 9.348], [9.135, 7.739, 7.065], [2.778, 6.096, 4.163], [8.029, 8.958, 4.643], [1.792, 0.212, 0.764], [5.352, 0.417, 5.47], [10.499, 1.115, 9.883], [2.779, 3.863, 2.476], [7.857, 4.288, 3.8], [7.468, 0.096, 7.441], [2.797, 5.794, 7.124], [1.105, 9.39, 8.425], [0.512, 1.058, 7.17], [1.891, 8.246, 0.471], [0.068, 5.607, 6.38], [8.26, 4.958, 6.589], [2.375, 10.759, 5.528], [5.056, 5.023, 2.399], [4.97, 6.123, 0.064], [0.997, 8.18, 5.618], [9.811, 8.23, 10.359], [8.798, 5.806, 9.323], [4.999, 7.098, 5.562], [6.786, 4.031, 8.702], [3.563, 8.967, 7.028], [8.585, 2.893, 1.27], [10.708, 10.733, 4.591], [7.436, 5.528, 1.184], [3.305, 1.953, 6.941], [4.016, 3.802, 9.214], [4.294, 7.955, 1.668], [6.923, 7.724, 0.293], [9.569, 6.634, 4.411]], "Sr": [[6.612, 8.592, 6.661], [9.661, 10.14, 8.405], [5.491, 4.831, 6.543], [5.62, 9.452, 3.644], [0.921, 6.667, 2.483]]}}, "run_times": ["melt and quench on the learned potential PET-MAD-S 1.6 (with VASP's single points, to correct its pressure), 6 runs (97 to 103 atoms): 5,842 to 9,343 s each on 4 vCPUs (AMD EPYC).", "r²SCAN+rVV10 relaxation in VASP, 6 runs (97 to 103 atoms): 279 to 1,542 s each on 16 vCPUs (AMD EPYC, Intel Xeon).", "r²SCAN response to a field in VASP, 4 runs (100 to 103 atoms): 1,468 to 1,722 s each on 16 vCPUs (AMD EPYC).", "r²SCAN+rVV10 force constants in VASP, 4 runs (100 to 103 atoms): 645 to 1,757 s each on 16 vCPUs (AMD EPYC).", "r²SCAN+rVV10 elastic constants in VASP, 6 runs (97 to 103 atoms): 614 to 2,223 s each on 16 vCPUs (AMD EPYC, Intel Xeon).", "HSE06 levels in VASP, 4 runs (100 to 103 atoms): 107 to 239 s each on 16 vCPUs (AMD EPYC, Intel Xeon).", "r²SCAN optical spectrum in VASP, 4 runs (100 to 103 atoms): 445 to 890 s each on 16 vCPUs (AMD EPYC)."]}